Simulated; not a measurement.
{"title": "Electromigration: the electrons' wind on dissolved Hf as it jumps into a vacancy of Ru", "method": "Plane-wave PAW DFT, at 570 eV with a Fermi–Dirac smearing of 0.1 eV and no spin–orbit coupling, in a cell of 72 sites at the cold lattice. r²SCAN relaxed this named jump's ends, from shaken starts, and its path, by a nudged elastic band of five images, and searched its start and top for lower electronic states. Other routes through the crystal weren't searched here. On a spline through that band, and with no further relaxation, 9 images (half of them by symmetry) gave self-consistent Hamiltonians on 6×6×6 k-points, which the program projected on s, p and d orbitals on 2×2×2. The highest energy is that of a parabola through the top three. The wind is from our own script, and not from that program. It sets each Hamiltonian into the infinite crystal, solves for the scattered waves at the Fermi level (broadened by 0.06 eV) to all orders, fills them as a current would with one relaxation time for all, and sums their work on the atom and its yielding neighbours. Between images it interpolates the Hamiltonians by a cubic, and takes more points of that wherever the force peaks. PBEsol, RPBE and LAK take the same path, scaled to each one's own volume of the crystal, and start from the same spin state. This is a jump in the bulk, whereas atoms in a thin line mostly move along its boundaries and faces. LAK's energies aren't given.", "our tests": "From cells of 64 sites to ones of 108 or 125, r²SCAN's K changed by 1 to 11% for the own atoms of Al, Cu and Mo, by 9 µΩ·cm (over half of a value near zero) for Rh's, and by 40% for Ni in NiAl. From about 100 sites to twice as many, it changed by 7% for that jump and by 4% for one of Al in CuAl2. Twice as many images changed it by 2% or less for Mn in Cu and Nb in Al3Nb, by 3 and 12 µΩ·cm (17% and nearly all, of values near zero) for Ir in IrAl and Rh in RhSi, and by 6 to 48% for Co in Cu, Rh, Ir, W and Co2Si, whose electronic state seems to switch on the way. A band of 11 images changed it by at most 5% in five crooked jumps, and twice the broadening raised Mo's by 11%. On unrelaxed jumps in PBEsol, a rough second route through the program's own linear response gave the force at the top within about 15% in Cu and Al and 35% in Mo. The single relaxation time is untested, and matters most where electrons and holes nearly cancel.", "lab check": "This method missed its lab check. Against 14 firmly measured effective charges times resistivities, nearly all in noble or simple metals, the main method had the wrong sign in 1 (sodium, whose cold cell distorted), and erred by a factor of 1.7 on average, with a wrong sign counted as tenfold. Against 14 less certain ones it had the wrong sign in 4, and the factor was 3.3. In transition metals its sign was wrong in 3 of 4. Most measurements include the direct force, and laboratories differ severalfold. We found none for Ru, Mo, Rh, Ir, W or a compound.", "host": {"formula": "Ru", "structure": "hcp", "space group": "P6_3/mmc (194)", "a, b and c in r²SCAN, Å": [2.705, 2.705, 4.264]}, "jump": {"sites": "from the Ru site to another", "length, Å": 2.64, "in units of a, b and c": [0.33, 0.67, 0.5], "its path, in r²SCAN": "With its copies this jump leads through the whole crystal."}, "result": {"about": "K is the current's work over the whole jump, divided by the jump's length, the charge e and the current density. It's negative where the atom is pushed along the electrons' flow, towards the anode, and K over the metal's resistivity is the wind's part of this jump's effective charge Z*. The field's direct force isn't in it. An element's measured Z* combines all the jumps that carry it through the crystal, and a solute's also has the flow of vacancies around it.", "the wind's coefficient K, in µΩ·cm, for a current along the jump": {"r²SCAN": 85, "PBEsol": 78, "RPBE": 82, "LAK": 92}, "K with the Fermi level 0.05 eV lower and higher, in r²SCAN": [84, 85], "direction": "As calculated, with the current along the jump, the wind pushes it against the electrons' flow in each method, and their range is 17% of their mean. K's real sign may be the opposite, since this method often had the wrong sign against the few, uncertain measurements in transition metals.", "K for other currents, over the jump's length in their direction, in r²SCAN": {"along c": 76, "across c": 100}, "the size of its mean force at 10 MA/cm², in r²SCAN, eV/µm": 0.085, "the highest energy over the start, with no current, eV": {"r²SCAN": 0.64, "PBEsol": 0.61, "RPBE": 0.57}, "rates": {"about": "The common logarithm of (kT/h) exp(−E/kT), per second, for this jump once the vacancy is there, with the highest energy as E. The prefactor is assumed, so it may be a power of ten or two off. In our tests, larger cells changed such barriers by up to 7%, or by up to about 2.5 powers of ten at 105 °C.", "105 °C": {"r²SCAN": 4.4, "PBEsol": 4.8, "RPBE": 5.3}, "400 °C": {"r²SCAN": 8.4, "PBEsol": 8.6, "RPBE": 8.9}}}, "along the path, in r²SCAN": {"the atom's progress along the jump at each image, Å": [0.23, 0.48, 0.75, 1.04, 1.32, 1.6, 1.89, 2.16, 2.41], "energy at each image, eV": [0.0, 0.11, 0.34, 0.55, 0.64, 0.55, 0.34, 0.11, 0.0], "K in each stretch between images, µΩ·cm": [121, 91, 86, 112, 112, 86, 91, 121], "its nearest atoms in r²SCAN, Å": {"at the start": ["2 Ru at 2.64", "2 Ru at 2.67", "2 Ru at 2.75", "1 Ru at 2.79", "2 Ru at 2.84", "2 Ru at 2.85"], "at the top": ["4 Ru at 2.51", "4 Ru at 3.00"]}, "the whole defect's resistivity, µΩ·cm per at.%": {"by our script, with Ziman's formula, along the jump": {"at the start": 9.75, "at the middle image": 10.8}, "at the start, as a mean over directions": {"by that formula": 10.8, "by the program's own solver, in r²SCAN": 10.4}}}, "series": ["The electrons' wind on dissolved Hf in conductors for wiring", "The electrons' wind on atoms that jump 2.64 Å into a vacancy of Ru"], "structures, in r²SCAN": {"crystal": {"primitive vectors, Å": [[2.7045, 0.0, 0.0], [-1.3523, 2.3422, 0.0], [0.0, 0.0, 4.2635]], "atoms, Å": ["Ru 0 1.5615 1.0659", "Ru 1.3523 0.7807 3.1976"], "supercell, in primitive vectors": [[2, 4, 0], [-4, -2, 0], [0, 0, 3]]}, "the jump's two sites, Å": [[0.0, 1.5615, 1.0659], [0.0, 3.1229, 3.1976]], "the atom and its nearest at the start, from its first site": ["Hf 0 0.126 0.191", "Ru -1.401 -0.836 2.216", "Ru 1.401 -0.836 2.216", "Ru -1.371 2.405 -0.029", "Ru 1.371 2.405 -0.029", "Ru -2.741 0.018 0.005", "Ru 2.741 0.018 0.005", "Ru 0 1.592 -2.177", "Ru -1.357 -2.357 -0.001", "Ru 1.357 -2.357 -0.001", "Ru -1.356 -0.773 -2.145", "Ru 1.356 -0.773 -2.145", "Ru 2.674 1.551 2.13", "Ru -2.674 1.551 2.131", "Ru 0 -3.107 2.133", "Ru 2.698 1.567 -2.122", "Ru -2.698 1.567 -2.122", "Ru 0 -3.106 -2.122", "Ru 0 0.016 4.267"], "the atom and its nearest at the top, from its first site": ["Hf 0 0.781 1.066", "Ru 1.443 2.464 -0.108", "Ru -1.443 -0.902 2.24", "Ru 1.443 -0.902 2.24", "Ru -1.443 2.464 -0.108", "Ru 2.695 1.542 2.135", "Ru -2.695 0.02 -0.003", "Ru -2.695 1.542 2.135", "Ru 2.695 0.02 -0.003", "Ru 0 -0.006 4.257", "Ru 0 1.568 -2.125", "Ru 1.34 -2.317 0.004", "Ru -1.34 3.878 2.127", "Ru 1.34 3.878 2.127", "Ru -1.34 -2.317 0.004", "Ru 1.32 2.303 4.244", "Ru -1.32 -0.741 -2.112", "Ru 1.32 -0.741 -2.112", "Ru -1.32 2.303 4.244", "Ru 0 4.695 0.002", "Ru 0 -3.134 2.13"]}, "run_times": ["r²SCAN relaxation of the perfect crystal (2 atoms): 9 s on 8 vCPUs (AMD EPYC).", "r²SCAN relaxations and nudged elastic band in the DFT code (71 atoms): 5,648 s on 16 vCPUs (Intel Xeon 6975P-C).", "r²SCAN single points along a jump, with their models in local orbitals, in the DFT code (71 atoms): 1,632 s on 16 vCPUs (AMD EPYC 9R45).", "PBEsol stresses of the perfect crystal, for its volume, in the DFT code (2 atoms): 14 s on 8 vCPUs (AMD EPYC).", "PBEsol single points along a jump, with their models in local orbitals, in the DFT code (71 atoms): 2,475 s on 16 vCPUs (Intel Xeon).", "RPBE stresses of the perfect crystal, for its volume, in the DFT code (2 atoms): 15 s on 8 vCPUs (AMD EPYC).", "RPBE single points along a jump, with their models in local orbitals, in the DFT code (71 atoms): 2,860 s on 16 vCPUs (AMD EPYC 9755).", "LAK stresses of the perfect crystal, for its volume, in the DFT code (2 atoms): 19 s on 8 vCPUs (AMD EPYC).", "LAK single points along a jump, with their models in local orbitals, in the DFT code (71 atoms): 1,546 s on 16 vCPUs (AMD EPYC).", "r²SCAN residual resistivity in the DFT code (71 atoms): 978 s on 16 vCPUs (AMD EPYC 9755)."]}